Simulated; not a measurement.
{"formula": "ZnPdRh2O6", "space_group": "Cmmm", "property": "magnetic moments under pressure", "method": {"name": "r²SCAN, from cells of slightly less and more volume with the shape and atoms relaxed, at 0 K", "program": "dft", "known_error": "In our tests of r²SCAN on three strongly magnetic metals, the net moment's fall with pressure was within 12% of the measured one in two of them, but three times too small in YFe₂, and in 29 crystals whose d ln m/d ln V was 1 or more, another meta-GGA found no magnetic order in half, and typically differed by a factor of two in the rest."}, "notes": ["The remaining notes are on the crystal's structure and ground state.", "Without a U, r²SCAN can turn an insulating oxide or halide with moments into a metal.", "r²SCAN can give a metal moments that are too large, or that the real one lacks, and can choose the wrong order."], "caution": "Some of these results are doubtful; see the notes after them.", "structure": {"cell": {"a": 7.139, "b": 9.954, "c": 3.087}, "sites": [["Zn", "2a", 0, 0, 0], ["Pd", "2b", 0.5, 0, 0], ["Rh", "4f", 0.25, 0.25, 0.5], ["O", "4j", 0, 0.1491, 0.5], ["O", "8p", 0.1972, 0.3666, 0]], "relaxed_in": "r²SCAN", "starting_structure": "a calculated one from the Open Quantum Materials Database"}, "values": {"log_moment_slope_with_log_volume": 0.26, "hydrostatic_bulk_modulus_GPa": 203}, "ground_state": {"method": "r²SCAN", "program": "dft", "energy_above_hull_meV_per_atom": 72, "magnetic_order": "ferromagnetic"}, "notes_on_the_results": {"notes": ["With 2% less and more volume (steps of 0.02 in ln V), and the shape and atoms relaxed, in the same magnetic order, the pressure changes by +4.24 and −3.86 GPa, which is a bulk modulus of 203 GPa. Each 1% of volume changes a by 0.42%, b by 0.25% and c by 0.33%.", "The integral of the spin density's size, which is 0.18 μB per atom, changes by −0.54% when squeezed and by +0.50% when stretched, so d ln m/d ln V is 0.26. The net moment changes by −0.016 and +0.021 μB per formula unit.", "Its elastic constants didn't settle whether the structure is mechanically stable, and these results are for it with its symmetry kept.", "The remaining notes are on the crystal's structure and ground state.", "The ground state leaves out spin–orbit coupling, which is strong on Rh, and can change or remove the moments, and with them the order and any gap."]}, "run_times": {"this_property": ["r²SCAN relaxation in a fixed cell, 8 runs (10 atoms, 784 k-points, spin-polarised): from 17 s (3 steps) to 32 s (4 steps) on 16 vCPUs (AMD EPYC), summing to 3.1 min."]}}